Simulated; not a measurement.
{"formula": "LaHICl", "space_group": "P6_3mc", "property": "lattice thermal conductivity", "of": {"temperature_K": 600}, "method": {"name": "the phonons' Boltzmann equation with three-phonon, four-phonon and isotope scattering, and wave-like tunnelling between branches, on forces from r²SCAN+rVV10", "program": "The DFT code, phono3py 4.13 and FourPhonon 1.3, with our own scripts for the force constants", "known_error": "In our test of r²SCAN+rVV10 near 300 K on 14 crystals of layers or chains, and none of molecules, it was typically a factor of 1.4 from the measured value, and mostly too high. None of those was a metal or a magnet, or held hydrogen."}, "notes": ["I and Cl are ordered here on sites with like surroundings, over which a real sample may mix them at random. The conductivity is the ordered model's. Scattering by disorder is left out, so the disordered alloy's may be several times lower, above all where it mixes unlike masses.", "The conductivity is a mean over directions, for the perfect lattice as it is at 0 K, whether or not that survives to this temperature.", "The force constants were fitted to the forces in 108 randomly displaced supercells, with Born charges found by perturbation theory with r²SCAN.", "Across weak bonds the value is the least sure: in three layered crystals, other random supercells moved it by 11 to 24%, and the ratio of the best direction to the worst by up to 37%.", "The strongest bonds set the cubic forces' share, which says little of a loosely held atom.", "The carriers' medians are weighted by the heat that each mode carries, and that of the free path needn't be the product of the other two. These medians follow whichever modes still carry the heat, so more scattering can raise them.", "The carriers' speed along a direction is only its part that way, and the figures that name no direction are of the mean.", "Branches are counted from the lowest at each wavevector.", "The phonons' mesh has 1,445 wavevectors, and a listed mode's share of the heat is that of all its equivalent wavevectors together. The modes nearest Γ also stand for the longer waves that the mesh misses, so their shares, and those of the lowest frequencies, depend on the mesh.", "Tunnelling between branches is in the conductivity, and is left out of the shares of the heat and of the medians.", "Hydrogen's zero-point motion is large, and its effect on the force constants is left out. In our test, r²SCAN gave LiH 1.5 times its measured conductivity, and NaH 3 times a pressed pellet's.", "Wavevectors q are in the reciprocal axes of the conventional cell.", "The values leave out spin–orbit coupling.", "The remaining notes are on the crystal's structure and ground state.", "The gap of a halide in r²SCAN+rVV10 is typically 25 to 35% too narrow, by our tests.", "With spin–orbit coupling a gap in r²SCAN+rVV10 is usually too narrow, so it needn't be nearer the real one than the gap without."], "caution": "Some of these results are doubtful; see the notes after them.", "structure": {"cell": {"a": 4.132, "c": 14.163}, "sites": [["La", "2a", 0, 0, 0], ["H", "2b", "1/3", "2/3", 0.0037], ["I", "2b", "1/3", "2/3", 0.6573], ["Cl", "2b", "1/3", "2/3", 0.3794]], "relaxed_in": "r²SCAN+rVV10", "starting_structure": "a calculated one from the Open Quantum Materials Database"}, "values": {"conductivity_W_per_m_K": 2.6, "conductivity_by_axis_W_per_m_K": {"a": 3.6, "b": 3.6, "c": 0.53}, "isotopically_pure_conductivity_W_per_m_K": 2.6, "conductivity_in_100_nm_grains_W_per_m_K": 2.0, "conductivity_by_axis_within_one_100_nm_grain_W_per_m_K": {"a": 2.9, "b": 2.9, "c": 0.33}, "frequency_below_which_heat_is_carried_in_100_nm_grains_cm-1": {"50%": 54, "90%": 124}, "percent_of_heat_by_the_lowest_three_branches_in_100_nm_grains": 39, "lattice_thermal_diffusivity_mm2_per_s": 1.8, "isochoric_heat_capacity_MJ_per_m3_K": 1.44, "heat_carriers": {"median_free_path_nm": 18, "median_speed_km_per_s": 2.0, "median_lifetime_ps": 7.3, "percent_of_heat_capacity_that_carries_half_the_heat": 2.5}, "heat_carriers_along_the_best_direction": {"median_speed_km_per_s": 1.7, "median_lifetime_ps": 7.1, "percent_of_heat_capacity_that_carries_half_the_heat": 1.8}, "heat_carriers_along_the_worst_direction": {"median_speed_km_per_s": 1.3, "median_lifetime_ps": 29, "percent_of_heat_capacity_that_carries_half_the_heat": 0.11}, "frequency_below_which_heat_is_carried_cm-1": {"50%": 46, "90%": 114}, "percent_of_heat_by_frequency_cm-1": {"0 to 20": 11, "20 to 40": 31, "40 to 60": 27, "60 to 80": 14, "80 to 100": 4, "100 to 120": 5, "120 to 140": 4, "over 140": 5}, "percent_of_heat_by_branch": {"1": 13, "2": 13, "3": 16, "4": 15, "5": 17, "6": 11, "7 to 24": 15}, "modes_that_carry_the_most_heat": [{"branch": 4, "at": "q = (1/17, 0, 1/5)", "equivalent_wavevectors": 12, "frequency_cm-1": 24, "speed_km_per_s": 3.9, "lifetime_ps": 31, "percent_of_heat": 4.9}, {"branch": 3, "at": "q = (1/17, 0, 0)", "equivalent_wavevectors": 6, "frequency_cm-1": 23, "speed_km_per_s": 4.1, "lifetime_ps": 36, "percent_of_heat": 3.7}, {"branch": 2, "at": "q = (1/17, 0, 1/5)", "equivalent_wavevectors": 12, "frequency_cm-1": 15, "speed_km_per_s": 2.4, "lifetime_ps": 36, "percent_of_heat": 2.1}, {"branch": 2, "at": "q = (1/17, 0, 0)", "equivalent_wavevectors": 6, "frequency_cm-1": 14, "speed_km_per_s": 2.5, "lifetime_ps": 56, "percent_of_heat": 2.1}, {"branch": 5, "at": "q = (1/17, 0, 2/5)", "equivalent_wavevectors": 12, "frequency_cm-1": 27, "speed_km_per_s": 3.2, "lifetime_ps": 21, "percent_of_heat": 1.9}, {"branch": 1, "at": "q = (1/17, 0, 1/5)", "equivalent_wavevectors": 12, "frequency_cm-1": 12, "speed_km_per_s": 1.7, "lifetime_ps": 47, "percent_of_heat": 1.4}, {"branch": 5, "at": "q = (1/17, 1/17, 1/5)", "equivalent_wavevectors": 12, "frequency_cm-1": 40, "speed_km_per_s": 3.8, "lifetime_ps": 11, "percent_of_heat": 1.4}, {"branch": 5, "at": "q = (2/17, 1/17, 1/5)", "equivalent_wavevectors": 24, "frequency_cm-1": 57, "speed_km_per_s": 3.3, "lifetime_ps": 8.3, "percent_of_heat": 1.4}], "heat_capacity_weighted_anharmonic_linewidth_percent_of_frequency": 3.6, "cubic_forces_at_classical_thermal_displacements_percent_of_harmonic": 29, "four_phonon_percent_of_heat_carrying_phonons_scattering": 12, "tunnelling_percent_of_conductivity": 3}, "ground_state": {"method": "r²SCAN+rVV10", "program": "dft", "energy_above_hull_meV_per_atom": 3, "magnetic_order": "none"}, "notes_on_the_results": {"notes": ["The conductivity would be 17% higher without four-phonon scattering, and 5% lower in the relaxation-time approximation.", "Our own correction for the longest sound waves, which phono3py's mesh samples poorly, gives 7% of the conductivity.", "The grains' walls are taken to scatter every phonon. The conductivity in grains includes 0.07 W/(m K) of tunnelling, which was calculated again with the walls' scattering added to the modes' widths. The values by axis within one grain include tunnelling.", "By the fitted force constants, the lowest optical mode at Γ is 19 cm⁻¹, moving the atoms mostly perpendicular to c, with 47% of its kinetic energy on La, 42% on I and 11% on Cl; and the lowest mode of the waves that double the cell, at A, is 13 cm⁻¹, moving the atoms mostly perpendicular to c, with 47% of its kinetic energy on La, 42% on I and 11% on Cl. Under 40 cm⁻¹ the fit can be off by tens of cm⁻¹, and can hide a weak instability. A mode can be low because its atoms are heavy, so these shares needn't show which atom is held most loosely.", "A separate calculation of its harmonic spectrum, by frozen waves, found no imaginary mode at its own wavevectors."]}, "run_times": {"this_property": ["Drawing of randomly displaced supercells: 2 s on 4 vCPUs (AMD EPYC).", "r²SCAN+rVV10 single point, 108 runs: from 9 s (24 atoms, 4 k-points) to 52 s (40 atoms, 4 k-points) on 4 vCPUs (Intel Xeon), summing to 53 min.", "r²SCAN+rVV10 single point, 4 runs: from 10 s to 37 s (both of those: 24 atoms, 18 k-points) on 16 vCPUs (Intel Xeon), summing to 1.8 min.", "r²SCAN DFPT permittivity and Born charges with their ground state (8 atoms, 72 k-points, further k-points of its own for the field's response): 45 s on 4 vCPUs (Intel Xeon).", "phono3py and FourPhonon, phonon Boltzmann transport with three-phonon scattering and randomly sampled four-phonon processes, after a fit of force constants to given forces (8 atoms, 1,445 three-phonon q-points): 3.2 min on 16 vCPUs (AMD EPYC).", "Together these used 4.9 vCPU-hours."]}}